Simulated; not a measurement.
{"formula": "CaGa2Sb2O7", "space_group": "R32", "property": "large polarons", "method": {"name": "r²SCAN, by Fröhlich's model and Feynman's solution of it, from the band masses, the Born charges and the vibrations at Γ", "program": "dft", "known_error": "In our tests on six simple semiconductors and halides, the electrons' coupling lay within 20% of the value that follows from measurements in five (listed by Devreese, arXiv:cond-mat/0004497) and was half of it in CuCl (whose measured phonon we took from memory), and holes, edges of d or f bands and compounds of Pb, Bi or Po weren't tested."}, "notes": ["Spin–orbit coupling is left out. Where an edge is made of the levels of Sb, other than s levels, it can change that carrier's mass severalfold, and the other values change with the mass.", "Masses are in electron masses, at the polar phonons' energy from each band edge, and α is the Fröhlich coupling. The model leaves out short-range forces, which can trap a carrier whatever its α.", "Here k is in the reciprocal vectors of the cell that is given.", "The remaining notes are on the crystal's structure and ground state.", "The gap in r²SCAN is typically 20 to 30% too narrow, by our tests."], "caution": "Some of these results are doubtful; see the notes after them.", "structure": {"cell": {"a": 5.334, "c": 23.166}, "sites": [["Ca", "3a", 0, 0, 0], ["Ga", "6c", 0, 0, 0.4221], ["Sb", "6c", 0, 0, 0.2237], ["O", "3b", 0, 0, 0.5], ["O", "18f", 0.0115, 0.6446, 0.9361]], "relaxed_in": "r²SCAN", "starting_structure": "a calculated one, made by putting other elements into a structure from the Materials Project or the Crystallography Open Database and relaxing it with the learned potential PET-OMat"}, "values": {"electron_frohlich_coupling": 4.79, "electron_polaron_binding_meV": 191, "electron_polaron_mass_m_e": null, "hole_frohlich_coupling": null, "hole_polaron_binding_meV": null, "hole_polaron_mass_m_e": null, "mean_longitudinal_polar_phonon_meV": 36}, "ground_state": {"method": "r²SCAN", "program": "dft", "energy_above_hull_meV_per_atom": 56, "magnetic_order": "none"}, "notes_on_the_results": {"notes": ["ε∞ is 3.59 and ε₀ is 14.5, and 1/ε∞ − 1/ε₀, as a mean over directions, is 0.205. The longitudinal polar modes that screen most lie between 10 and 88 meV. One mean stands for them only roughly.", "Electrons, at a point near k = (0.34, 0.34, 0): the conductivity mass is 0.95, and α uses ⟨√m⟩² = 1.3. Summed over the polar modes, α is 4.79, and with a mean phonon of 37 meV the length √(ħ/2mω) is 9.0 Å. The polaron is bound by 191 meV, and its mass is 14. With the band's anisotropy, the coupling is taken to add to the polaron's mass as α = 7.06 would in a round band. By direction and band, the masses run from about 0.58 to 20 or more, so one mass stands for them only roughly. The polaron's mass counts as no value, since at so strong a coupling it rises steeply with any error in α, and the carrier may trap itself.", "Holes, at Γ: the conductivity mass is 1.5, and α uses ⟨√m⟩² = 1.7. Summed over the polar modes, α is 5.85, and with a mean phonon of 35 meV the length √(ħ/2mω) is 8.0 Å. The polaron is bound by 231 meV, and its mass is 15. With the band's anisotropy, the coupling is taken to add to the polaron's mass as α = 6.54 would in a round band. By direction and band, the masses run from about 0.81 to 2.7 or more, so one mass stands for them only roughly. The polaron's binding and mass are unsure, since so strongly coupled a carrier may well trap itself and hop, which a large polaron's model doesn't describe. None of these numbers for the holes counts as a value, since in r²SCAN another valley at the zone-boundary point k = (0.5, 0, 0.5), or a flat stretch of the band, lies within 0.05 eV of their edge, and the model leaves that out."]}, "run_times": {"this_property": ["r²SCAN DFPT Γ-point phonons, permittivity and Born charges with their ground state (12 atoms, 49 k-points, further k-points of its own for the field's response): 82 s on 4 vCPUs (Intel Xeon 6975P-C).", "r²SCAN single point with band energies (12 atoms, 49 k-points, bands at 197 k-points): 42 s on 16 vCPUs (Intel Xeon).", "r²SCAN single point with band energies, 5 runs (12 atoms, 49 k-points): from 7 s (bands at 1 k-point) to 23 s (bands at 56 k-points) on 4 vCPUs (Intel Xeon), summing to 62 s.", "Together these used 21 vCPU-minutes."]}}